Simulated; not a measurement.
{"formula": "RbYGeS3", "space_group": "P2_1/m", "property": "Bader charges", "method": {"name": "r²SCAN+rVV10, with Bader's analysis of the density", "program": "our DFT code", "known_error": "In our tests on over 100 crystals, our DFT code's and VASP's mean charges of an element differed by 0.01 e in the median, and by about 0.3 e at most, in perchlorates, where our DFT code's match a calculation with all the electrons."}, "notes": ["Sites are numbered by element in the order of the structure's list, and are given only where an element's atoms differ by 0.05 e or more.", "A Bader charge is not an oxidation state: in a salt it's usually smaller, and in an alloy it also counts how the atoms share the space.", "Our own script averages the atoms' charges, and gives any maximum of the density on a bond between two like atoms of a non-metal or metalloid to those atoms.", "The remaining notes are on the crystal's structure and ground state.", "The gap in r²SCAN+rVV10 is typically 20 to 30% too narrow, by our tests."], "structure": {"cell": {"a": 8.408, "b": 3.882, "c": 10.787, "beta": 109.69}, "sites": [["Rb", "2e", 0.238, 0.25, 0.2803], ["Y", "2e", 0.638, 0.25, 0.1544], ["Ge", "2e", 0.1314, 0.25, 0.5605], ["S", "2e", 0.1137, 0.25, 0.7695], ["S", "2e", 0.5992, 0.25, 0.8959], ["S", "2e", 0.6723, 0.25, 0.4184]], "relaxed_in": "r²SCAN+rVV10", "starting_structure": "a calculated one from the Open Quantum Materials Database"}, "values": {"mean_charges_e": {"Rb": 0.83, "Y": 2.02, "Ge": 0.75, "S": -1.2}, "charges_of_unlike_sites_e": {"S1": -1.17, "S2": -1.38, "S3": -1.04}, "mean_basin_volumes_Å3": {"Rb": 27.7, "Y": 14.2, "Ge": 17.9, "S": 33.1}}, "ground_state": {"method": "r²SCAN+rVV10", "program": "our DFT code", "energy_above_hull_meV_per_atom": 48, "magnetic_order": "none"}, "notes_on_the_results": {"notes": ["The basins leave out 4% of the cell, where the density is under 0.001 electrons per bohr³."]}, "run_times": {"this_property": ["Our DFT code, r²SCAN+rVV10 single point with Bader charges (12 atoms, 120 k-points): 13 s on 16 vCPUs (Intel Xeon)."]}}